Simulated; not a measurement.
{"fragment": "CH3", "formula": "CH3", "covered_by": "CH3*, 6 in the cell, or 5.6 a nm²", "face": "RuAl(100)", "about": "Part of a network of reactions for the thermal atomic layer deposition of RuAl on itself. The slab was cut from the crystal at rev-vdW-DF2's lattice (a = 2.993 Å), and is 8.8 Å thick, with its lowest 57% of atoms held and Al outermost. In rev-vdW-DF2 it had the lowest surface energy of 8 endings of 5 low-index faces that aren't polar, each in its smallest cell, at chemical potentials midway between those of the film's equilibria with its two neighbouring solids. In rev-vdW-DF2's tests of this slab with Cl, CO and an adatom, a finer k-mesh than the energies' moved an energy of adsorption by up to 0.02 eV (0.9%), a wider cell (where the site was the same) by 0.02 eV (0.9%), and more held layers by 0.02 eV (1.2%), where the percentages are of those energies' mean size.", "method": "Plane-wave PAW DFT in our DFT code. rev-vdW-DF2 made the structures and vibrations, from starts that learned potentials proposed, and r²SCAN+rVV10, optB88-vdW and RPBE are single points on those structures. optB88-vdW is close kin to rev-vdW-DF2, so their agreement shows little. RPBE has no dispersion, so it binds large fragments too weakly, to the slab and to each other. A star marks what is adsorbed. Energies are electronic, with no zero-point energy unless they say so. PET-MAD ran with D3 dispersion. The slab is Al48Ru36, with its lowest 48 atoms held, in a cell of 1.07 nm² by 25 Å, with a dipole correction. Its k-mesh is 2×2 shifted for structures and 3×3 for energies, which are extrapolated from a Gaussian smearing of 0.2 eV. Each energy had a search for lower electronic states. rev-vdW-DF2's also tested for a magnet, and the other methods have spin only where it found one. In a bond or a structure the slab's atoms are marked (s) and the layer's (l), and z is from the slab's highest atom under the layer alone. Atoms count as bonded within 1.22 times the sum of their covalent radii plus 0.1 Å, and hollows of different stacking aren't told apart. Wavenumbers are with the slab held still, so by the reduced mass the stretch of a bond to one of its atoms is too low, by up to about half where that atom is much the lighter. The layer is held still too, so the stretch of a heavy atom's bond to one of its light atoms can be several times too low. The layer's copies are spectators, and whatever the equation names is added to them. Every structure has that same count, which stay whole on the slab but are arranged anew, and its energy is taken against the layer alone, as its own search arranged it, which needn't be the lowest way. What is added can squeeze the spectators into the rest of a small cell, which can cost more than on a wide face at this coverage. Only a metal atom that is added, bare or in a complex, may bond to spectators, and not if one of its ligands is their like. Any other bond to one counts as another species, and so as another step. Whether such a layer would form, or last at a process's temperature, isn't tested here.", "the_layer_alone_in_rev-vdW-DF2": {"copies_by_their_bonds": {"C to 1 Al": 6}}, "known_errors": ["Against 9 binding energies of H, O and small molecules on Ru, Rh and Ir, derived from measurements, the mean absolute error was 0.33 eV (29% of the mean size) in rev-vdW-DF2, 0.49 (43%) in r²SCAN+rVV10, 0.33 (29%) in optB88-vdW and 0.29 (25%) in RPBE. In rev-vdW-DF2, all of them were too strong. RPBE's error is mostly that of NH₃ and two alkanes, which it binds too weakly or not at all. In rev-vdW-DF2, 7 differences between them of over 0.2 eV (0.61 on average) were 25% off, and 100% had the right sign. So rev-vdW-DF2 missed our pass mark (0.2 eV and 25%, with differences under 50% off and 85% right in sign). Trends between faces are barely tested. No measured case had a halogen, a precursor or a large ligand, or was on Mo or a compound.", "That check is of clean faces. Among spectators only two values were checked, water's binding among O on Ru and CO's barrier to burning among O on Rh (with 0.44 of a layer, against the measured 0.5), and the mean absolute error was 0.18 eV (20% of the mean size) in rev-vdW-DF2, 0.33 (37%) in r²SCAN+rVV10, 0.18 (21%) in optB88-vdW and 0.27 (30%) in RPBE. These are too few for a pass.", "A lower arrangement may exist. A fragment that is no step's reactant has seldom had such a start.", "Of 161 random states and tops on covered faces, a search twice as long from another seed found one lower by over 0.1 eV for 29 (18%), by 1.12 eV at most, and only a higher one for 25. It found one for 1 of the 2 that had none.", "In 14 random cases with no spin in the narrower cells, VASP's r²SCAN+rVV10 gave the saddles' heights over their two ends within 0.008 eV of this program's on average (1.0% of their mean size), and 0.04 eV at worst."], "search": "The learned potential PET-MAD relaxed 68 starts, and then 32 changes to the lowest. Some were set aside, as a spectator rose out of contact with the slab (8 starts). Another learned potential relaxed the lowest again. DFT relaxed 4 of the proposed structures.", "reaction": "CH3(g) → CH3*", "its_energy_eV": {"covered": {"rev-vdW-DF2": -1.96, "r²SCAN+rVV10": -1.76, "optB88-vdW": -2.0, "RPBE": -1.35, "range": "0.65 eV, 37% of their mean size (0.24 eV without RPBE)", "signs": "agree"}, "clean": {"rev-vdW-DF2": -2.35, "r²SCAN+rVV10": -2.12, "optB88-vdW": -2.38, "RPBE": -2.03}}, "rise_from_the_clean_face_eV": {"rev-vdW-DF2": 0.39, "r²SCAN+rVV10": 0.36, "optB88-vdW": 0.39, "RPBE": 0.69, "range": "0.33 eV, 72% of their mean size (0.03 eV without RPBE)", "signs": "agree"}, "in_rev-vdW-DF2": {"bonded": "C to 1 Al", "bonded_on_the_clean_face": "C to 1 Al", "bonds_to_the_slab_Å": {"C1–Al(s)": [2.0]}, "own_bonds_Å": {"C1–H2": 1.1, "C1–H3": 1.1, "C1–H4": 1.1}, "bader_charge_e": -0.74, "bader_charges_e": {"C1": -0.69, "H2": -0.01, "H3": -0.02, "H4": -0.01}, "work_function_eV": {"the_layer_alone": 4.9, "with_it": 5.05}, "to_the_nearest_spectators_Å": ["H2–H(l) 2.37", "H3–H(l) 2.74", "H3–H(l) 2.79"], "structure_Å": "C1 0.00 0.00 1.98; H2 -0.83 -0.53 2.46; H3 0.93 -0.53 2.26; H4 0.05 1.00 2.44; Al(s) -0.20 0.10 -0.01; H(l) -3.13 -1.10 2.30; H(l) 1.27 -3.25 2.39; H(l) 2.79 1.54 2.30"}, "run_times": ["a search for a fragment's layers with the learned potential PET-MAD (140 atoms): 3,608 s on 16 vCPUs (AMD EPYC).", "anneals by molecular dynamics, and relaxations with a learned potential, and not DFT, 2 runs (108 to 112 atoms): 121 s each on one shared H100.", "relaxations with a learned potential, and not DFT, 3 runs (108 to 112 atoms): 1 s each on one shared H100.", "rev-vdW-DF2 relaxation of a slab in our DFT code, 13 runs (108 to 112 atoms): 25 to 328 s each on 16 vCPUs (AMD EPYC, Intel Xeon).", "rev-vdW-DF2 single point on a slab in our DFT code, with a search for lower electronic states, 4 runs (108 to 112 atoms): 84 to 766 s each on 16 vCPUs (AMD EPYC, Intel Xeon).", "a search for a fragment's poses with the learned potential PET-MAD (88 atoms): 96 s on 16 vCPUs (Intel Xeon).", "a search for a fragment's poses among spectators with the learned potential PET-MAD (112 atoms): 381 s on 16 vCPUs (AMD EPYC).", "r²SCAN+rVV10 single point on a slab in our DFT code, with a search for lower electronic states, 2 runs (108 to 112 atoms): 163 to 204 s each on 16 vCPUs (AMD EPYC).", "optB88-vdW single point on a slab in our DFT code, with a search for lower electronic states, 2 runs (108 to 112 atoms): 47 to 88 s each on 16 vCPUs (AMD EPYC, Intel Xeon).", "RPBE single point on a slab in our DFT code, with a search for lower electronic states, 2 runs (108 to 112 atoms): 27 to 37 s each on 16 vCPUs (AMD EPYC).", "rev-vdW-DF2 force constants of an adsorbate by finite differences in our DFT code (112 atoms): 395 s on 16 vCPUs (Intel Xeon)."]}